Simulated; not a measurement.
{"formula": "CaAlIO6", "space_group": "P-31c", "property": "spin–orbit splittings at the band edges", "method": {"name": "r²SCAN with spin–orbit coupling", "program": "dft", "known_error": "In our tests on 11 semiconductors with no atom heavier than tellurium, r²SCAN's split-off energies were typically 5% under the measured ones (in Carrier and Wei, arXiv:cond-mat/0403409), while its gaps are usually too narrow, and its spin splittings have had only one test against measurement (Sakano et al., arXiv:1205.3005)."}, "notes": ["The bands, and so the gap, were made self-consistent with spin–orbit coupling, with no atom moved.", "The crystal has an inversion, which with time reversal keeps every level twofold, so no band's spins are split.", "Coordinates of k are in the reciprocal axes of the conventional cell.", "The remaining notes are on the crystal's structure and ground state.", "The gap in r²SCAN is typically 20 to 30% too narrow, by our tests."], "values": {"r²SCAN_gap_without_the_coupling_eV": 3.85, "r²SCAN_gap_with_the_coupling_eV": 3.86, "valence_top_at": "near k = (0.21, 0.21, 0.12)", "conduction_bottom_at": "Γ", "valence_spin_splitting_meV": 0, "valence_spin_splitting_coefficient_α_eV_Å": 0, "conduction_spin_splitting_meV": 0, "conduction_spin_splitting_coefficient_α_eV_Å": 0}, "structure": {"cell": {"a": 5, "c": 10.123}, "sites": [["Ca", "2b", 0, 0, 0], ["Al", "2c", "1/3", "2/3", 0.25], ["I", "2d", "2/3", "1/3", 0.25], ["O", "12i", 0.0041, 0.3754, 0.6463]], "relaxed_in": "r²SCAN", "starting_structure": "a calculated one from the Alexandria database"}, "ground_state": {"method": "r²SCAN", "program": "dft", "energy_above_hull_meV_per_atom": 0, "magnetic_order": "none"}, "notes_on_the_results": {"notes": ["Without the coupling, neither edge is a threefold level that lies clear of the other bands, so no split-off energy is given."]}, "run_times": {"this_property": ["r²SCAN+SOC single point with band energies (18 atoms, 48 k-points, with a search for the band edges over many further k-points): 14 s on 16 vCPUs (AMD EPYC)."]}}